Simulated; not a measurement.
{"formula": "BaAgSe2", "space_group": "P4/nmm", "property": "optical response and colour of a metal", "method": {"name": "r²SCAN+rVV10", "program": "dft", "known_error": "In our tests on 21 metals, its reflectance near 633 nm missed the measured one by 4 percentage points in the median, but by 19 to 28 in copper, TiN and AuAl₂, and in an earlier test by 38 in VN."}, "notes": ["The spectrum is that of independent particles, without local fields or spin–orbit coupling. The free electrons' damping isn't calculated, but taken as 0.1 eV. The transitions between bands are smeared by 0.1 eV, and their lifetimes, which would smooth peaks and dips, are left out.", "A reflectance is a flat surface's at normal incidence, and the colour is that of its mirror reflection in daylight. They and ε are means over polarisations. The film is free-standing and has that mean ε, and the sunlight is AM1.5G. The sphere is far smaller than the wavelength, and a value for a range is a mean over photon energy. The dip is the lowest clear local minimum from 390 to 750 nm, and its place is only rough.", "r²SCAN+rVV10 puts the filled d bands of Ag too high, so any transitions from them begin too low, in a true metal by some tenths of an eV.", "The lowest plasmon is taken as the first energy at which ε₁ rises through zero with an ε₂ under 2, or under 5 if that zero is sharp. The strongest peak of energy loss can lie far higher."], "structure": {"origin_choice": 2, "cell": {"a": 4.357, "c": 11.043}, "sites": [["Ag", "2a", 0.75, 0.25, 0], ["Ba", "2c", 0.25, 0.25, 0.2818], ["Se", "2b", 0.75, 0.25, 0.5], ["Se", "2c", 0.25, 0.25, 0.8452]], "relaxed_in": "r²SCAN+rVV10", "starting_structure": "a calculated one from the Alexandria database"}, "values": {"unscreened_plasma_energy_of_free_electrons_eV": 4.29, "least_unscreened_plasma_energy_over_polarisations_eV": 0.07, "polarisation_of_plasmon_and_onset": "across c", "lowest_plasmon_eV": 1.98, "interband_onset_eV": null, "width_of_clear_window_above_plasmon_eV": 0.36, "reflectance_percent": {"450 nm": 19, "550 nm": 12, "633 nm": 21, "650 nm": 26}, "permittivity_at_633_nm": {"ε1": 2.7, "ε2": 1.2}, "dip_in_reflectance": {"wavelength_nm": 570, "reflectance_percent": 11}, "interband_ε2": {"0.5 eV": 0.16, "0.75 eV": 0.1, "1 eV": 0.22, "1.25 eV": 0.33, "1.5 eV": 0.39, "2 eV": 0.98, "3 eV": 2.5, "5 eV": 6.7}, "colour_CIELAB": {"L*": 45, "a*": 12, "b*": -10, "C*": 16}, "sunlight_absorbed_by_an_opaque_piece_percent": 55, "daylight_through_a_10_nm_film_percent": 85, "width_of_hyperbolic_range_eV": 1.54, "absorption_of_a_small_sphere_in_water_um2_per_um3": {"400 to 700 nm": 9.5, "700 to 1350 nm": 24}, "mean_interband_ε2_from_800_to_2500_nm": 0.23}, "ground_state": {"method": "r²SCAN+rVV10", "program": "dft", "energy_above_hull_meV_per_atom": 58, "magnetic_order": "none"}, "notes_on_the_results": {"notes": ["The free electrons' plasma energy is 4.29 eV (5.3 across c and 0.1 along c). The plasmon is given for light polarised across c, where the crystal conducts best. With the transitions between bands, the lowest plasmon lies at 1.98 eV, where that polarisation's ε₁ rises through zero and ε₂, with the free electrons' part, is 1.3. By axis, the lowest plasmons are: 1.98 eV across c and none under 8 eV along c.", "Up to 8 eV, the mean ε₂ of the transitions between bands has local peaks of 6.7 at 3.5 eV, 8.2 at 5.2 eV, 7.6 at 6.0 eV and 8.0 at 7.1 eV. For light polarised across c, the ε₂ of the transitions between bands is already over 1 at 0.3 eV, the lowest energy that is looked at, so no onset is given. But it falls under 1 higher up. Counting only energies below 5 eV, it stays there longest from 0.33 eV, and that stretch ends at 2.34 eV. It stays under 1 from the plasmon up to 2.34 eV, which is a clear window of 0.36 eV.", "At 633 nm, by axis, ε is −0.10 + 1.3i across c and 8.4 + 1.1i along c. Depending on the polarisation, it reflects 20% across c and 24% along c, a contrast of 5 points by the unrounded values.", "Between 0.5 and 5 eV, a small sphere of it in water absorbs with its most prominent peak at 1.63 eV, where its cross-section for each volume is 119 μm² per μm³ and ε is −3.6 + 0.99i for the polarisation that absorbs most. The sphere's plasmon needs ε₁ near −3.5 and a small ε₂.", "From 0.3 eV, the lowest energy that is looked at, to 1.84 eV the crystal is hyperbolic: ε₁ is negative for one polarisation and positive for another, and in both larger in size than ε₂. The loss matters least at 1.06 eV, where ε is −18 + 2.5i across c and 8.2 + 0.33i along c. Its upper end is set by the negative ε₁, and just beyond it ε is −0.94 + 1.0i across c."]}, "run_times": {"this_property": ["r²SCAN+rVV10 single point with independent-particle optics (8 atoms, 294 k-points, 147-point k-mesh for the optics, 130 bands, k·p interpolation between the k-points): 63 s on 4 vCPUs (AMD EPYC)."]}}